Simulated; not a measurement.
{"material": "amorphous SiO₂/largely crystalline HfO₂ with an oxide layer of 75% Ca and 25% P", "family": "dipole layers between amorphous silica and largely crystalline hafnia", "design": {"dopant": "P", "codopant": "Ca", "share": 75}, "added_cations_1e14_per_cm2": {"Ca": 5.44, "P": 1.81}, "method": "Learned potentials made this structure. NEP89 quenched the two films, and PET-MAD relaxed them, and then, with every mass set to 25 u, melted the middle of the stack at 5000 K, held it at 3200 K for 4.5 ps, cooled it to 1400 K in 9 ps and then to 100 K, and relaxed it. r²SCAN at 500 eV (PAW, Γ point, dipole correction) then relaxed it for up to 12 steps, towards 0.12 eV/Å. Atoms tagged 0 stayed where the potentials put them, and those tagged 2 moved as one body. The undoped stacks' and crystalline oxides' values were calculated beforehand in the DFT code, with the same PAW files. A threshold shift is the vacuum step of a blank, which is the same stack with a layer of HfO₂, less this stack's. In trials with P alone, no chain of bonds joined the silica to the hafnia in 3 of 16 cells. The shift of such a cell is that of two separate faces with the oxide between them, and not of a bonded gate stack.", "check_against_measurements": "This method missed its check: for six elements, differences between mean shifts were 0.32 V off, where 0.25 was allowed and predicting no change gives 0.44. That supports a large change's direction, and not its size. The other quantities are unchecked. No measured shift was compared for Ca. No measured shift was compared for P.", "limits": "There is no silicon channel, gate metal or fixed charge, and the layer was put at the interface by hand. The potentials have no explicit long-range electrostatics. PET-MAD's energies favour large dipoles more than r²SCAN's do, so it probably exaggerates differences between layers. The slab's free faces can set its gap. The melt's height is fixed by an assumed volume for each oxide, which the added thickness mostly repeats.", "note": "This is one small glass. Its step scatters from glass to glass by 0.6 to 1.2 V, depending on the layer, so only the mean of many is a prediction. A state's shares are as the DFT code divides it among the atoms, and another division would give other shares.", "zero_of_the_shifts": "The blank only adds HfO₂ to HfO₂, which should shift nothing, yet its vacuum step lies 0.26 ± 0.05 V from that of the stack with no layer, for an unknown cause. So the zero of these shifts is unsure by about that much, and those from the blank were mostly more negative than the measured ones.", "threshold_shift_of_all_cells_V": {"mean": -0.69, "standard_error": 0.088, "cells": 128, "mean_from_the_stack_with_no_layer": -0.425}, "r2SCAN": {"vacuum_step_hafnia_less_silica_eV": -0.081, "slab_gap_eV": 3.917, "highest_filled_state_shares": {"O": 0.9, "Si": 0.0, "Hf": 0.01, "P": 0.0, "Ca": 0.09}, "lowest_empty_state_shares": {"O": 0.71, "Si": 0.2, "Hf": 0.03, "P": 0.0, "Ca": 0.06}, "threshold_shift_V": -1.209, "largest_force_left_eV_per_angstrom": 0.146, "dopants": {"Ca": {"effective_coordination_number": 4.48, "oxygen_bond_angstrom": 2.299, "share_of_its_oxygens_on_Si": 0.4, "share_of_its_oxygens_on_Hf": 0.5}, "P": {"effective_coordination_number": 3.98, "oxygen_bond_angstrom": 1.537, "share_of_its_oxygens_on_Si": 0.0, "share_of_its_oxygens_on_Hf": 0.75}}, "Si_O_Si_bridges": 45, "oxygens_on_one_Si": 6, "O_O_bonds": 0}, "structure_from_the_learned_potentials": {"cell_angstrom": [10.5, 10.5, 29.0], "elements": "O Si O Si O O O Si Si Si Si O O O O O O O Si O O O O O O O O Si Si O O O Si Si Si Si O O O O O Si O Si Si O O Si O O O Si Si Si O O Si O O O O O O O O O O Si Si O O Si O O O Hf Hf O O O O Hf Hf O O Hf O O O Hf Hf O Hf O O O O O O Hf Hf Hf O Hf Hf O O O O O O O O O Hf Hf Hf O O O O Hf Hf O O O Hf O O Hf O Hf Hf O Hf O O O O Hf O O O O P O O O O Ca O Ca Ca O O O O Ca P O Ca Ca O", "tags": "0001110010001000011100110010001011000011000011100001111111001111101111101221112211222212211111211122221112111111111222212222221111212121221222221111111111111111111", "positions_angstrom": [[5.39, 8.342, 5.77], [2.246, 3.444, 5.854], [2.34, 6.485, 7.838], [2.19, 8.819, 11.613], [9.007, 5.023, 10.591], [6.184, 9.091, 12.533], [1.194, 2.421, 5.137], [0.856, 8.887, 6.353], [8.104, 3.849, 9.862], [4.861, 2.137, 6.469], [2.404, 6.354, 6.209], [0.125, 1.775, 7.462], [9.24, 10.346, 10.485], [1.341, 10.381, 5.915], [5.27, 7.155, 8.086], [6.27, 3.005, 6.481], [5.158, 4.375, 8.329], [3.186, 4.012, 9.883], [1.601, 1.408, 11.2], [5.36, 6.585, 12.172], [3.773, 2.955, 5.562], [7.704, 4.504, 8.364], [8.082, 1.621, 12.218], [5.567, 4.617, 13.967], [3.962, 6.274, 5.84], [1.108, 8.76, 7.95], [2.275, 8.054, 10.175], [6.443, 4.4, 7.333], [5.823, 9.786, 6.384], [7.312, 9.922, 5.795], [6.899, 0.649, 10.038], [1.628, 7.661, 5.614], [4.584, 5.67, 13.301], [6.346, 1.792, 11.145], [0.986, 2.712, 8.442], [5.941, 8.342, 8.941], [6.418, 5.698, 6.341], [5.719, 9.681, 8.013], [2.16, 10.432, 11.392], [1.141, 8.288, 12.681], [4.353, 1.982, 8.02], [0.433, 1.247, 5.958], [5.031, 0.62, 5.91], [8.786, 10.09, 6.348], [9.185, 1.374, 11.073], [5.054, 8.392, 10.264], [3.625, 8.575, 12.385], [1.553, 7.498, 8.852], [9.752, 8.802, 6.085], [9.444, 0.815, 5.496], [1.853, 4.984, 5.519], [2.585, 4.106, 11.387], [0.04, 5.166, 10.065], [5.099, 8.133, 11.84], [0.105, 1.484, 11.873], [2.39, 2.599, 11.956], [5.979, 10.379, 13.518], [4.92, 2.259, 10.425], [0.121, 3.906, 9.089], [8.699, 10.322, 7.963], [7.49, 8.536, 9.412], [6.926, 3.416, 10.898], [4.0, 6.595, 14.49], [0.289, 6.61, 9.413], [1.539, 1.758, 9.623], [2.088, 3.343, 7.453], [1.11, 4.905, 11.288], [8.024, 10.096, 9.422], [4.421, 3.156, 9.176], [8.944, 2.416, 9.844], [5.686, 1.18, 12.563], [5.295, 6.881, 6.484], [6.175, 0.601, 20.172], [7.757, 0.538, 23.859], [7.429, 9.288, 22.046], [10.158, 5.916, 19.708], [6.317, 9.539, 16.223], [3.595, 6.007, 17.606], [10.198, 0.543, 23.808], [4.9, 9.294, 21.85], [0.362, 3.998, 20.176], [1.967, 5.485, 16.72], [1.067, 4.038, 22.335], [2.506, 4.036, 23.861], [4.947, 7.542, 23.808], [8.903, 5.788, 23.435], [8.422, 5.406, 18.724], [7.757, 4.038, 23.863], [2.18, 2.288, 22.047], [10.274, 2.113, 19.665], [7.364, 7.289, 18.476], [1.326, 6.614, 15.312], [4.343, 6.093, 19.582], [6.273, 0.978, 17.008], [2.507, 0.537, 23.861], [7.288, 4.241, 16.358], [2.454, 1.293, 16.308], [3.769, 0.861, 19.204], [7.429, 2.289, 22.048], [3.652, 5.787, 23.436], [3.652, 9.286, 23.435], [6.317, 4.039, 22.336], [10.256, 9.143, 15.294], [6.982, 3.956, 18.275], [4.863, 9.343, 19.58], [2.179, 9.288, 22.046], [0.996, 0.549, 20.229], [6.668, 9.25, 18.449], [5.957, 5.76, 18.354], [8.361, 2.524, 18.797], [0.123, 1.743, 15.375], [3.307, 4.368, 19.91], [4.878, 10.013, 14.697], [6.06, 3.864, 20.218], [4.362, 2.767, 19.928], [1.066, 0.538, 22.336], [8.903, 2.288, 23.436], [10.198, 4.043, 23.805], [10.152, 2.295, 21.851], [0.928, 7.473, 20.234], [7.758, 7.538, 23.86], [1.067, 7.538, 22.333], [8.902, 9.288, 23.435], [2.507, 7.536, 23.859], [10.151, 9.297, 21.849], [10.15, 5.797, 21.85], [7.498, 0.631, 18.678], [9.065, 7.632, 16.967], [9.116, 0.257, 19.69], [10.493, 9.226, 19.768], [2.179, 5.786, 22.046], [4.217, 1.094, 17.295], [6.316, 7.538, 22.335], [5.008, 2.93, 17.997], [6.316, 0.537, 22.334], [0.489, 5.664, 17.923], [7.43, 5.787, 22.049], [10.198, 7.543, 23.806], [7.299, 10.401, 14.477], [3.652, 2.287, 23.437], [4.902, 2.294, 21.852], [4.947, 4.042, 23.808], [4.948, 0.539, 23.807], [4.9, 5.796, 21.851], [9.671, 9.016, 16.686], [0.251, 9.312, 17.751], [8.986, 7.774, 19.641], [6.05, 7.552, 20.15], [6.569, 7.598, 16.491], [9.504, 0.329, 14.051], [3.561, 7.904, 19.634], [5.413, 5.718, 16.077], [9.248, 5.489, 16.233], [8.499, 10.058, 16.874], [1.676, 3.611, 16.049], [9.213, 5.119, 14.115], [3.328, 4.988, 12.483], [7.576, 3.761, 13.885], [1.169, 2.174, 16.364], [0.64, 2.174, 17.82], [0.385, 6.182, 13.318], [2.66, 8.37, 14.655], [4.462, 9.611, 17.373]]}, "structure_after_r2SCAN": {"cell_angstrom": [10.5, 10.5, 29.0], "elements": "O Si O Si O O O Si Si Si Si O O O O O O O Si O O O O O O O O Si Si O O O Si Si Si Si O O O O O Si O Si Si O O Si O O O Si Si Si O O Si O O O O O O O O O O Si Si O O Si O O O Hf Hf O O O O Hf Hf O O Hf O O O Hf Hf O Hf O O O O O O Hf Hf Hf O Hf Hf O O O O O O O O O Hf Hf Hf O O O O Hf Hf O O O Hf O O Hf O Hf Hf O Hf O O O O Hf O O O O P O O O O Ca O Ca Ca O O O O Ca P O Ca Ca O", "tags": "0001110010001000011100110010001011000011000011100001111111001111101111101221112211222212211111211122221112111111111222212222221111212121221222221111111111111111111", "positions_angstrom": [[5.39, 8.342, 5.77], [2.246, 3.444, 5.854], [2.34, 6.485, 7.838], [2.244, 8.894, 11.526], [9.025, 5.035, 10.566], [6.125, 9.23, 12.474], [1.194, 2.421, 5.137], [0.856, 8.887, 6.353], [8.15, 3.844, 9.838], [4.861, 2.137, 6.469], [2.404, 6.354, 6.209], [0.125, 1.775, 7.462], [9.239, 10.345, 10.482], [1.341, 10.381, 5.915], [5.27, 7.155, 8.086], [6.27, 3.005, 6.481], [5.158, 4.375, 8.329], [3.17, 4.031, 9.837], [1.709, 1.431, 11.162], [5.437, 6.686, 12.357], [3.773, 2.955, 5.562], [7.704, 4.504, 8.364], [8.234, 1.704, 12.242], [5.632, 4.551, 13.881], [3.962, 6.274, 5.84], [1.108, 8.76, 7.95], [2.336, 8.066, 10.125], [6.443, 4.4, 7.333], [5.823, 9.786, 6.384], [7.312, 9.922, 5.795], [6.904, 0.681, 10.023], [1.628, 7.661, 5.614], [4.621, 5.63, 13.322], [6.357, 1.853, 11.092], [0.986, 2.712, 8.442], [5.941, 8.342, 8.941], [6.418, 5.698, 6.341], [5.719, 9.681, 8.013], [2.381, 10.494, 11.285], [1.077, 8.479, 12.503], [4.353, 1.982, 8.02], [0.433, 1.247, 5.958], [5.031, 0.62, 5.91], [8.786, 10.09, 6.348], [9.254, 1.376, 11.07], [5.072, 8.328, 10.281], [3.596, 8.536, 12.398], [1.553, 7.498, 8.852], [9.752, 8.802, 6.085], [9.444, 0.815, 5.496], [1.853, 4.984, 5.519], [2.61, 4.148, 11.357], [0.056, 5.173, 10.05], [5.1, 8.172, 11.875], [0.214, 1.42, 11.806], [2.434, 2.648, 11.934], [6.172, 10.509, 13.477], [4.917, 2.297, 10.415], [0.121, 3.906, 9.089], [8.699, 10.322, 7.963], [7.488, 8.551, 9.408], [6.958, 3.43, 10.851], [3.954, 6.393, 14.6], [0.286, 6.629, 9.413], [1.597, 1.773, 9.588], [2.088, 3.343, 7.453], [1.14, 4.943, 11.257], [8.025, 10.111, 9.426], [4.405, 3.168, 9.16], [8.983, 2.406, 9.826], [5.824, 1.316, 12.558], [5.295, 6.881, 6.484], [6.679, 0.564, 19.88], [8.272, 0.488, 23.551], [7.944, 9.238, 21.738], [10.731, 5.852, 19.353], [6.802, 9.453, 16.049], [3.996, 5.943, 17.385], [10.713, 0.493, 23.5], [5.416, 9.244, 21.542], [0.887, 3.95, 19.862], [2.478, 5.507, 16.242], [1.582, 3.988, 22.027], [3.021, 3.987, 23.553], [5.462, 7.493, 23.5], [9.418, 5.738, 23.127], [8.954, 5.354, 18.368], [8.272, 3.988, 23.555], [2.695, 2.238, 21.739], [10.797, 2.069, 19.368], [7.869, 7.219, 18.233], [1.326, 6.52, 14.996], [4.796, 6.032, 19.318], [6.822, 0.92, 16.78], [3.022, 0.487, 23.553], [7.678, 4.171, 16.079], [2.919, 1.252, 16.02], [4.292, 0.802, 18.847], [7.944, 2.239, 21.74], [4.167, 5.737, 23.128], [4.168, 9.236, 23.126], [6.832, 3.99, 22.028], [10.783, 9.153, 15.005], [7.486, 3.901, 18.009], [5.37, 9.304, 19.281], [2.694, 9.238, 21.738], [1.523, 0.502, 19.914], [7.26, 9.204, 18.168], [6.439, 5.687, 18.131], [8.894, 2.487, 18.52], [0.618, 1.776, 15.09], [3.836, 4.271, 19.667], [5.195, 10.333, 14.773], [6.597, 3.758, 19.91], [4.887, 2.673, 19.602], [1.581, 0.488, 22.027], [9.418, 2.239, 23.128], [10.713, 3.993, 23.497], [10.667, 2.245, 21.543], [1.464, 7.408, 19.917], [8.273, 7.488, 23.552], [1.582, 7.488, 22.025], [9.417, 9.238, 23.127], [3.022, 7.487, 23.551], [10.666, 9.247, 21.541], [10.666, 5.747, 21.541], [8.021, 0.606, 18.426], [9.517, 7.633, 16.627], [9.663, 0.184, 19.36], [11.042, 9.168, 19.475], [2.694, 5.737, 21.738], [4.75, 1.025, 16.913], [6.832, 7.488, 22.027], [5.484, 2.877, 17.655], [6.831, 0.488, 22.026], [1.055, 5.616, 17.568], [7.945, 5.737, 21.741], [10.713, 7.493, 23.498], [7.6, 10.295, 14.229], [4.167, 2.237, 23.129], [5.417, 2.244, 21.544], [5.462, 3.992, 23.5], [5.463, 0.49, 23.499], [5.416, 5.747, 21.543], [10.171, 8.989, 16.396], [0.785, 9.232, 17.431], [9.537, 7.714, 19.309], [6.567, 7.519, 19.853], [7.012, 7.507, 16.25], [9.747, 0.422, 14.027], [4.074, 7.871, 19.382], [5.802, 5.663, 15.95], [9.723, 5.422, 15.966], [9.045, 10.076, 16.52], [2.208, 3.597, 15.748], [9.292, 5.141, 13.86], [3.426, 5.054, 12.363], [7.7, 3.763, 13.741], [1.679, 2.173, 16.08], [1.136, 2.183, 17.521], [0.23, 6.397, 13.057], [2.429, 8.407, 14.543], [5.008, 9.525, 17.174]]}, "run_times": ["melt and quench of 2 cells with the learned potential PET-MAD, 64 runs (163 atoms): 2,156 to 5,299 s each on 4 vCPUs (AMD EPYC, Intel Xeon).", "r²SCAN relaxation, 128 runs (163 atoms): 114 to 1,486 s each on 16 vCPUs (AMD EPYC, Intel Xeon).", "HSE06 single point, 4 runs (163 atoms): 415 to 686 s each on 16 vCPUs (AMD EPYC, Intel Xeon)."]}